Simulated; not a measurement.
{"formula": "LiTbGe", "space_group": "P-62m", "property": "dilute substitutional solute", "of": {"solute": "Cr"}, "method": {"name": "r²SCAN supercell, relaxed in a fixed cell and corrected for its strain", "program": "our DFT code", "known_error": "In pure non-magnetic metals, plain r²SCAN missed 22 measured heats of solution by 0.13 eV on average and up to 0.5, 32 changes of volume by 0.6 Å³ and up to 3.8, with transition metals' the worst, and 18 bindings with a vacancy by 0.07 eV and up to 0.2, and all three heats at saturation were 0.3 to 0.7 eV too high; no compound was checked."}, "notes": ["One atom of Cr took the place of one of Li or Ge or Tb in a supercell of 54 atoms that repeats every 11.1 Å, and the atoms were relaxed in the fixed cell. Each of four unlike sites was calculated.", "No site between the atoms was calculated. Each cell was relaxed again after the Cr had been pushed 0.3 Å off its place, so that no symmetry could hold it. That gained no more than 0.02 eV. A lower form may still have been missed. Zero-point motion and the entropy of vibrations are left out. The 4f electrons of Tb are held in the core, so their moments are left out, and their number can't change.", "An element's sites are numbered in the order in which the structure lists them.", "The remaining notes are on the crystal's structure and ground state.", "Tb is calculated as trivalent, with its 4f electrons held in the core, so their moment and levels are left out. Its PAW file is pslibrary's, regenerated with an added f projector that was set by agreement with VASP."], "caution": "Some of these results are doubtful; see the notes after them.", "values": {"replaces": "Li", "heat_of_solution_from_its_element_eV": 0.18, "chemical_potential_of_the_replaced_atom_for_that_heat_from_its_element_eV": -0.42, "heat_of_solution_at_saturation_eV": 0.18, "change_of_volume_Å3_per_solute_atom": 0.5, "solute_moment_μB": 3.7}, "structure": {"cell": {"a": 7.089, "c": 4.245}, "sites": [["Li", "3f", 0.2328, 0, 0], ["Tb", "3g", 0.5782, 0, 0.5], ["Ge", "1b", 0, 0, 0.5], ["Ge", "2c", "1/3", "2/3", 0]], "relaxed_in": "r²SCAN", "starting_structure": "a calculated one from the Materials Project"}, "ground_state": {"method": "r²SCAN", "program": "our DFT code", "energy_above_hull_meV_per_atom": 0, "magnetic_order_without_4f_moments": "none"}, "notes_on_the_results": {"notes": ["Its heat of solution on Li is 0.18 eV, counted from antiferromagnetic bcc Cr (space group Im-3m). That is for the growth of the host that favours the solute most, with a chemical potential, counted from the element at 0 K, of −0.42 eV for Li, in equilibrium with solid LiTb₄Ge₄ (structure by analogy). The heat would be 1.18 eV on Ge1, 1.28 eV on Tb and 1.78 eV on Ge2, in the growth that favours each. So those differences needn't be site preferences. The Cr prefers the site of Li to that of Tb by 1.10 eV where the host is grown poorest in Li or Tb, and the site of Li to that of Ge1 by 0.58 eV where it is poorest in Ge. None of the compounds of Cr that were calculated would form first in that growth, so the heat at saturation is the same. The higher the heat at saturation, the less dissolves. r²SCAN puts the magnetic metal Cr too low in energy beside many of its compounds, so a heat that is counted from it may be some tenths of an eV too high, above all where the solute loses its moment.", "With the Cr on Li, relaxing moves the nearest atoms: 4 Ge by 0.01 Å inwards; 2 Li by under 0.01 Å. The Cr ends 0.08 Å off the site, and as nearest neighbours has 4 Ge at 2.72 Å, 2 Li at 2.93 Å and 2 Tb at 3.22 Å. By the cell's stress and the host's bulk modulus, each atom of Cr would swell the crystal by 0.5 Å³, or 2% of a mean atom's volume. The Cr has a moment of 3.70 μB. A real solute's may fluctuate or be screened, which this calculation can't show, and its size and heat depend on it. The cell has a net moment of 4.88 μB, along the solute's.", "On Ge1 the Cr would change the volume by +9.4 Å³, has a moment of 4.08 μB, and has 6 Li at 2.78 Å and 3 Tb at 3.12 Å. On Tb it would change the volume by −12.3 Å³, has a moment of 3.84 μB, and has 5 Ge at 2.94 Å and 6 Li at 3.21 to 3.28 Å. On Ge2 it would change the volume by +9.9 Å³, has a moment of 4.18 μB, and has 3 Li at 2.88 Å and 6 Tb at 3.08 Å.", "Only the neutral solute was calculated. The host's bands only touch or overlap slightly, so the real crystal may have a gap, and a charged solute may then cost less.", "The remaining notes are on the crystal's structure and ground state.", "The ground state's bands, in r²SCAN, touch or overlap only slightly, and that functional can close a real gap."]}, "run_times": {"this_property": ["Choice of a supercell: 2 s on 16 vCPUs (Intel Xeon).", "Our DFT code, r²SCAN single point, 11 runs: from 52 s (9 atoms, 1,050 k-points) to 11 min (54 atoms, 175 k-points, spin-polarised) on 16 vCPUs, summing to 35 min.", "Our DFT code, r²SCAN relaxation in a fixed cell, 16 runs (54 atoms, 3×3×3 k-mesh): from 23 s (4 steps) to 6.0 min (spin-polarised, 5 steps) on 16 vCPUs, summing to 47 min.", "Together these used 22 vCPU-hours.", "Its runs, timed or not, include those on the perfect crystal, but not any shared ones behind its elements' energies and its competing phases."]}}